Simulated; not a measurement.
{"formula": "BaAgBr3", "space_group": "C2/m", "property": "spin–orbit splittings at the band edges", "method": {"name": "r²SCAN with spin–orbit coupling", "program": "dft", "known_error": "In our tests on 11 semiconductors with no atom heavier than tellurium, r²SCAN's split-off energies were typically 5% under the measured ones (in Carrier and Wei, arXiv:cond-mat/0403409), while its gaps are usually too narrow, and its spin splittings have had only one test against measurement (Sakano et al., arXiv:1205.3005)."}, "notes": ["The bands, and so the gap, were made self-consistent with spin–orbit coupling, with no atom moved.", "The crystal has an inversion, which with time reversal keeps every level twofold, so no band's spins are split.", "The remaining notes are on the crystal's structure and ground state.", "r²SCAN+rVV10 puts Cu's and Ag's filled d levels too high, so such a compound's gap is typically 1 to 2 eV too narrow, and can close."], "values": {"r²SCAN_gap_without_the_coupling_eV": 3.36, "r²SCAN_gap_with_the_coupling_eV": 3.32, "valence_top_at": "Γ", "conduction_bottom_at": "Γ", "valence_spin_splitting_meV": 0, "valence_spin_splitting_coefficient_α_eV_Å": 0, "conduction_spin_splitting_meV": 0, "conduction_spin_splitting_coefficient_α_eV_Å": 0}, "structure": {"cell": {"a": 14.095, "b": 9.887, "c": 4.719, "beta": 88.83}, "sites": [["Ag", "4g", 0, 0.2018, 0], ["Ba", "4i", 0.2601, 0, 0.2315], ["Br", "4i", 0.1047, 0, 0.7381], ["Br", "8j", 0.1444, 0.3076, 0.2699]], "relaxed_in": "r²SCAN+rVV10", "starting_structure": "a calculated one from the Alexandria database"}, "ground_state": {"method": "r²SCAN+rVV10", "program": "dft", "energy_above_hull_meV_per_atom": 59, "magnetic_order": "none"}, "notes_on_the_results": {"notes": ["Without the coupling, neither edge is a threefold level that lies clear of the other bands, so no split-off energy is given."]}, "run_times": {"this_property": ["r²SCAN single point, 2 runs (10 atoms): 9 s (32 k-points) and 29 s (120 k-points) on 4 vCPUs (Intel Xeon).", "r²SCAN single point with band energies (10 atoms, 32 k-points, bands at 78 k-points): 12 s on 16 vCPUs (Intel Xeon).", "r²SCAN single point with band energies (10 atoms, 32 k-points, bands at 5 k-points): 11 s on 4 vCPUs (Intel Xeon).", "r²SCAN+SOC single point with band energies (10 atoms, 32 k-points, with a search for the band edges over many further k-points): 21 s on 16 vCPUs (Intel Xeon).", "Together these used 12 vCPU-minutes."]}}